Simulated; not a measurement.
{"formula": "K2NaNp2O7", "space_group": "Cmc2_1", "property": "relaxed structure and formation energy", "method": {"name": "r²SCAN", "program": "dft", "known_error": "On compounds of Pa to Cm in our tests, with or without rVV10, it missed over 50 measured formation enthalpies by 0.07 to 0.08 eV per atom and 147 volumes by 2.2% on average."}, "notes": ["A learned potential took the relaxation's first steps, and DFT finished it. No distortion of lower symmetry was looked for, except any that an order of spins or orbitals brings, so the crystal may be unstable against one.", "In our tests the cohesive energies of Th to Cm missed by up to 1 eV per atom.", "A label such as K1 counts that element's sites, in the structure's order.", "The formation energy is relative to bcc K, bcc Na, α-Np and O₂ molecules.", "A partly filled 5f shell has several states in r²SCAN, and a calculation can end in one that is up to 0.1 eV per atom above the lowest, with another gap and another ranking of the magnetic orders. An order of the 5f electrons can distort a crystal far more here than it really does: in our tests it strained a cubic one by 3.5%.", "The moments on neptunium are the spins alone, without the orbital moment, which opposes the spin and is usually as large or larger. The real moments on neptunium, and their order, may be quite different, or they may vanish.", "Neptunium has no stable isotope, so this crystal is radioactive.", "r²SCAN can choose the wrong magnetic order, or give one to a crystal that really has none."], "values": {"formation_energy_eV_per_atom": -2.764, "cohesive_energy_eV_per_atom": 5.38, "band_gap_eV": 0.86, "gap_is_direct": false, "least_direct_gap_eV": 1.05, "density_g_per_cm3": 5.76, "volume_Å3_per_atom": 16.52, "magnetic_order": "antiferromagnetic", "kind_of_order_is_decided_in_this_method": true, "net_moment_μB_per_formula_unit": 0.0, "dimensions_of_bonding": 3, "is_polar": true, "nearest_neighbours_Å": {"Np–O": 1.92, "Na–O": 2.65, "K–O": 2.66}, "neighbours": {"K1 and K2": "9 O at 2.66 to 3.09 Å", "Na": "11 O at 2.65 to 3.16 Å [1 more O at 3.42 Å]", "Np1": "6 O (1 at 1.96, 4 at 2.07 and 1 at 2.17 Å) [NpO₆ octahedron, uneven bonds]", "Np2": "6 O at 1.92 to 2.22 Å [NpO₆ octahedron, uneven bonds, angles 86 to 93°]", "O1": "1 Np at 1.96 Å and 5 K (1 at 2.66, 3 at 3.02 and 1 at 3.05 Å)", "O2": "2 Np at 2.02 and 2.17 Å (175° apart) and 3 Na (1 at 2.65 and 2 at 3.05 Å)", "O3": "1 Np at 1.92 Å and 5 K at 2.70 to 3.09 Å", "O4": "2 Np at 2.07 and 2.21 Å (176° apart), 2 Na at 2.81 and 3.11 Å and 2 K at 2.96 and 2.99 Å", "O5": "2 Np at 2.07 and 2.22 Å (176° apart), 2 Na at 2.76 and 3.16 Å and 2 K at 2.96 and 3.01 Å"}, "shortest_distances_of_other_pairs_Å": {"Na–Np": 3.43, "K–Np": 3.62, "K–K": 4.0}}, "structure": {"cell": {"a": 6.041, "b": 21.627, "c": 6.071}, "sites": [["K", "4a", 0, 0.0604, 0], ["K", "4a", 0, 0.4393, 0.0018], ["Na", "4a", 0, 0.2513, 0.9515], ["Np", "4a", 0, 0.1531, 0.501], ["Np", "4a", 0, 0.3467, 0.5004], ["O", "4a", 0, 0.0625, 0.4978], ["O", "4a", 0, 0.2532, 0.515], ["O", "4a", 0, 0.4357, 0.4926], ["O", "8b", 0.239, 0.1562, 0.7447], ["O", "8b", 0.2453, 0.1566, 0.2633]], "relaxed_in": "r²SCAN", "before_relaxation": {"source": "a calculated one from the Alexandria database", "space_group": "I4/mmm", "cell": {"a": 4.284, "c": 21.945}, "sites": [["K", "4e", 0, 0, 0.1905], ["Na", "2a", 0, 0, 0], ["Np", "4e", 0, 0, 0.4041], ["O", "2b", 0, 0, 0.5], ["O", "4e", 0, 0, 0.3147], ["O", "8g", 0, 0.5, 0.093]]}}, "notes_on_the_results": {"notes": ["The crystal's relaxation began in space group I4/mmm with 12 atoms in the primitive cell, and didn't keep that symmetry.", "Through its 11 O, Na shares faces with 4 Na and 6 Np, edges with 2 Np, and corners with 2 Na. Through its 6 O, each Np shares faces with 3 Na, an edge with 1 Na, and corners with 5 Np (Np–O–Np 175 to 176°). That count leaves out K.", "No energy above the hull was calculated in this method.", "The band gap is indirect, from the zone-boundary point k = (0.5, 0.5, 0.5) to the zone-boundary point k = (0, 1, 0). The least direct gap lies at the zone-boundary point k = (0.5, 0.5, 0.5). r²SCAN puts the filled 5f levels of neptunium too high and the empty ones too low, so the real gap may be much wider than r²SCAN's, as it was by 1.5 to 2 eV in our tests of three dioxides. Here k is in the reciprocal axes of the conventional cell.", "The f electrons can settle in several states here, and a plain start needn't reach the lowest. So after a first relaxation and search of the magnetic orders, the DFT code searched for it, on coarse settings and with no symmetry imposed. The r²SCAN structure and order were then found again, starting from that search's orbitals. A lower state may still exist, as in a larger cell. Each search of the orbitals was also tried with a negligible U, of 10⁻⁶ eV, which can change where it ends. The crystal isn't compared with competing phases, since their orbitals weren't searched in that way. The ground state wasn't run with spin–orbit coupling, since such a run can't be started from chosen orbitals here."]}, "run_times": {"relaxation_and_ground_state": ["The learned potential PET-OMat, first guess at the structure, which DFT may not use (12 atoms): 9 s on 4 vCPUs (Intel Xeon).", "r²SCAN single point, 38 runs: from 14 s (12 atoms, 64 k-points, spin-polarised) to 35 min (48 atoms, 30 k-points, spin-polarised, light settings) on 4 vCPUs, summing to 4.8 h.", "r²SCAN single point, 19 runs (spin-polarised): from 15 s (12 atoms, 64 k-points) to 5.5 min (24 atoms, 64 k-points, light settings) on 16 vCPUs, summing to 26 min.", "r²SCAN single point (24 atoms, 48 k-points, spin-polarised): 5.3 min on 8 vCPUs (Intel Xeon).", "r²SCAN relaxation, 8 runs (spin-polarised): from 65 s (12 atoms, 243 k-points, 6 steps) to 3.9 min (24 atoms, 100 k-points, 3 steps) on 16 vCPUs, summing to 21 min.", "r²SCAN relaxation, 3 runs (24 atoms, spin-polarised): from 11 min (100 k-points, 2 steps) to 41 min (48 k-points, 24 steps) on 4 vCPUs (Intel Xeon), summing to 66 min.", "r²SCAN search for the lowest filling of the orbitals, 2 runs (24 atoms, 9 k-points, spin-polarised, light settings): 66 to 81 s each on 8 vCPUs (Intel Xeon).", "r²SCAN search for the lowest filling of the orbitals, 4 runs (24 atoms, 9 k-points, spin-polarised, light settings): 2.0 to 5.2 min each on 4 vCPUs (Intel Xeon), summing to 15 min.", "r²SCAN single point with band energies (24 atoms, 100 k-points, bands at 108 k-points, spin-polarised): 9.1 min on 16 vCPUs (Intel Xeon).", "r²SCAN single point with band energies (24 atoms, 100 k-points, bands at 40 k-points, spin-polarised): 13 min on 4 vCPUs (Intel Xeon).", "Together these used 42 vCPU-hours."]}}